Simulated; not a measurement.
{"formula": "C9H6N2O3", "space_group": "P2_1/c", "property": "refractive index and optical absorption", "method": {"name": "r²SCAN+rVV10 by independent particles, moved to HSE06's gap, without excitons, local fields, phonons or spin–orbit coupling", "program": "dft", "known_error": "In our tests on three crystals of molecules or rare-gas atoms the refractive index was 6 to 9% too high, partly because their relaxed cells are denser than the measured ones."}, "notes": ["Local fields, which are strong in a molecule or a molecular ion, would lower the index most along its bonds, and can halve the birefringence, though they hardly changed a carbonate's.", "The onsets rest on HSE06's gap, which is too narrow in such crystals, and leave out excitons, which lower a real edge and so take back much of that error, or reverse it. In our two tests, that gap lay 0.3 and 0.4 eV above the measured edge of absorption.", "The remaining notes are on the crystal's structure and ground state.", "In a crystal of molecules, the gap in r²SCAN+rVV10 was typically 35 to 45% narrower than by G₀W₀ in our tests."], "values": {"refractive_index_at_long_wavelengths": 1.93, "electronic_permittivity": 3.72, "refractive_index_at_589_nm": 2.03, "refractive_index_at_589_nm_by_polarisation": {"at 27° from c": 1.72, "along b": 2.17, "at 59° from a": 2.18}, "birefringence_at_long_wavelengths": 0.372, "birefringence_at_589_nm": 0.456, "abbe_number": 10, "onset_of_direct_absorption_at_1_per_μm_eV": 3.1, "onset_above_band_gap_eV": 0.08, "onset_of_direct_absorption_at_10_per_μm_eV": 3.43, "direct_absorption_at_589_nm_per_μm": 0, "efficiency_of_an_ideal_solar_cell_0.5_μm_thick_by_direct_absorption_percent": 3.3}, "structure": {"cell": {"a": 7.829, "b": 8.707, "c": 13.123, "beta": 121.64}, "sites": [["C", "4e", 0.0047, 0.0685, 0.138], ["C", "4e", 0.0688, 0.7005, 0.4317], ["C", "4e", 0.2487, 0.6981, 0.5385], ["C", "4e", 0.2779, 0.0735, 0.0047], ["C", "4e", 0.3421, 0.5842, 0.2857], ["C", "4e", 0.3586, 0.56, 0.577], ["C", "4e", 0.3887, 0.2104, 0.0421], ["C", "4e", 0.4239, 0.7168, 0.3562], ["C", "4e", 0.4495, 0.0503, 0.8175], ["H", "4e", 0.0166, 0.1944, 0.6019], ["H", "4e", 0.1412, 0.0647, 0.2251], ["H", "4e", 0.1924, 0.5909, 0.2069], ["H", "4e", 0.311, 0.6989, 0.091], ["H", "4e", 0.338, 0.6775, 0.8311], ["H", "4e", 0.3873, 0.1532, 0.764], ["O", "4e", 0.0306, 0.1848, 0.829], ["O", "4e", 0.2046, 0.0666, 0.4977], ["O", "4e", 0.3718, 0.1057, 0.4106], ["N", "4e", 0.0961, 0.0651, 0.8963], ["N", "4e", 0.3101, 0.1447, 0.4751]], "relaxed_in": "r²SCAN+rVV10", "starting_structure": "a measured one from the Crystallography Open Database"}, "ground_state": {"method": "r²SCAN+rVV10", "program": "dft", "energy_above_hull_meV_per_atom": 487, "magnetic_order": "none"}, "notes_on_the_results": {"notes": ["Every transition is moved up by 0.97 eV, which makes the least direct gap 3.05 eV, as in HSE06. The band gap in HSE06 is 3.02 eV, and without phonons nothing is absorbed between the two.", "The transition across r²SCAN+rVV10's least direct gap, at Γ, is forbidden or nearly so: its Kane energy 2|p|²/m is under 0.01 eV. The first transition at that point whose mean Kane energy is 1 eV or more lies 1.86 eV higher.", "Some polarisation reaches 1 per μm at 3.09 eV, and at 3.18 eV all of them do, a spread of 0.09 eV. The first polarisation lies along b and the last at 25° from c, 90° apart.", "Up to 10 eV, the mean ε₂, smoothed by 0.1 eV, has 7 peaks, of which the lowest in energy and the most prominent are 3.9 at 3.6 eV, 5.1 at 5.0 eV, 5.7 at 6.3 eV and 3.0 at 6.9 eV.", "Sunlight (AM1.5G) offers 1.8 mA/cm² above the band gap of 3.02 eV, of which a film 500 nm thick on a mirror, with no reflection at its front, absorbs 1.3. With only the radiative loss of a perfect absorber with that gap, a film's efficiency would be 3.3%."]}, "run_times": {"this_property": ["HSE06 single point with band energies (80 atoms, 12 k-points, bands at 6 k-points): 44 s on 32 vCPUs (Intel Xeon).", "r²SCAN+rVV10 single point with independent-particle optics (80 atoms, 24 k-points, 12-point k-mesh for the optics, 328 bands, k·p interpolation between the k-points): 57 s on 16 vCPUs (Intel Xeon).", "r²SCAN+rVV10 single point with independent-particle optics (80 atoms, 24 k-points, 1 k-point for the optics, 102 empty bands): 56 s on 16 vCPUs (Intel Xeon).", "Together these used 54 vCPU-minutes."]}}